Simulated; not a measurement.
{"formula": "Ca3Pd4Bi2", "space_group": "C2/m", "property": "plasma frequency and Fermi velocity", "method": {"name": "r²SCAN", "program": "The DFT code and BoltzTraP2 26.3.1", "known_error": "In our tests on 28 metals, its plasma frequencies missed the measured ones by 13% in the median and were mostly too high, most of all in the magnets Fe and FeSn, at 1.7 and 2.6 times the measured."}, "notes": ["BoltzTraP2 interpolated the bands from 713 irreducible k-points. The sums over the Fermi surface are at 300 K, without spin–orbit coupling. The plasma frequency is Drude's, unscreened. All electrons are taken to have one mean free path λ, which isn't calculated. Correlations that make electrons heavier are left out."], "structure": {"cell": {"a": 10.243, "b": 4.655, "c": 8.961, "beta": 95.24}, "sites": [["Ca", "2a", 0, 0, 0], ["Ca", "4i", 0.3696, 0, 0.6104], ["Pd", "4i", 0.0803, 0, 0.626], ["Pd", "4i", 0.2661, 0, 0.912], ["Bi", "4i", 0.3299, 0, 0.2216]], "relaxed_in": "r²SCAN", "starting_structure": "a calculated one from the Alexandria database"}, "values": {"plasma_frequency_eV": 2.94, "rms_fermi_velocity_1e5_m_per_s": 5.6, "resistivity_times_mean_free_path_1e-16_ohm_m2": 34.9, "lowest_plasma_frequency_eV": 0.78, "highest_plasma_frequency_eV": 4.39, "resistivity_times_mean_free_path_along_best_axis_1e-16_ohm_m2": 17.0, "resistivity_times_mean_free_path_along_worst_axis_1e-16_ohm_m2": 272}, "ground_state": {"method": "r²SCAN", "program": "dft", "energy_above_hull_meV_per_atom": 78, "magnetic_order": "none"}, "notes_on_the_results": {"notes": ["The plasma frequency is 4.39 eV along b, 2.46 at 23° from [101] and 0.78 at 15° from [10−1], with a root mean square of 2.94. On their own k-mesh, these sums have 0.25 states per eV and atom at the Fermi level.", "The resistivity times λ is 17.0 × 10⁻¹⁶ Ω m² along b, 43.0 at 23° from [101] and 272 at 15° from [10−1], with a harmonic mean of 34.9."]}, "run_times": {"this_property": ["r²SCAN single point with band energies, 5 runs (9 atoms, 243 k-points): from 10 s (bands at 105 k-points) to 21 s (bands at 713 k-points) on 16 vCPUs (AMD EPYC), summing to 74 s.", "BoltzTraP2, band interpolation and Boltzmann transport, 3 runs (9 atoms, 4 bands): from 3 s (105 irreducible k-points) to 4 s (713 irreducible k-points) on 4 vCPUs (AMD EPYC), summing to 10 s.", "Together these used 20 vCPU-minutes."]}}